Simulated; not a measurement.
{"formula": "Ba3H5Br", "space_group": "Cmcm", "property": "orbital make-up of the electronic states", "method": {"name": "r²SCAN, with Löwdin's projections of the states", "program": "our DFT code", "known_error": "In our tests on 61 crystals, our DFT code and VASP agreed within 0.05 eV on a centre and 1 point on a share nine times in ten, but another choice of orbitals often changes a share by 10 to 60% of itself, and typically moves a centre by 0.1 eV, or by 0.3 for an early metal's d and 0.7 for a metal's p."}, "notes": ["Our DFT code projects the states on free atoms' orbitals, made orthogonal by Löwdin's method, and our own script averages over energy, so counts and shares are approximate.", "A shell's centre is the mean energy of the middle 80% of its filled states, over all its element's atoms, and its marks are the means around their 10% and 90% points. Its count includes its share of the bonds, so a formally empty shell has one too.", "Energies are from the valence-band top, and states are counted down to −12 eV, or −17 for Ba 5p and Br 4p. A shell may have gaps between its marks, so its centre is a mean and needn't be a level. Weight in a distant band can pull a mark far out, and the centre too.", "The shares of the highest filled and the lowest empty state are means over any states that are degenerate with them. Those within 0.3 eV can differ, since a flatter band nearby can outweigh that state.", "The rest of the states lies in shells that aren't named, such as most elements' outer s, or in no orbital, as between the atoms. Most metals' empty p shells aren't projected on, so their neighbours' counts and shares take in part of that weight.", "The empty d shell of Ba is projected on for the shares, and not for the counts.", "The d shell of Ba is wide enough to take in part of the neighbours' states, so its weight in the filled states can be too high.", "These states are calculated without spin–orbit coupling, which would split Ba 5p and Br 4p.", "The remaining notes are on the crystal's structure and ground state.", "The gap in r²SCAN is typically 20 to 30% too narrow, by our tests."], "structure": {"cell": {"a": 4.29, "b": 14.1, "c": 12.536}, "sites": [["Ba", "4c", 0, 0.0958, 0.25], ["Ba", "8f", 0, 0.377, 0.0434], ["H", "4a", 0, 0, 0], ["H", "8f", 0, 0.192, 0.0637], ["H", "8f", 0, 0.4569, 0.6434], ["Br", "4c", 0, 0.8244, 0.25]], "relaxed_in": "r²SCAN", "starting_structure": "a calculated one from the Alexandria database"}, "values": {"filled_shells": {"Ba 5p": {"electrons_per_atom": 6.0, "centre_eV": -12.05, "lower_mark_eV": -12.4, "upper_mark_eV": -11.7}, "H 1s": {"electrons_per_atom": 1.6, "centre_eV": -1.27, "lower_mark_eV": -2.0, "upper_mark_eV": -0.6}, "Br 4p": {"electrons_per_atom": 5.8, "centre_eV": -3.18, "lower_mark_eV": -3.5, "upper_mark_eV": -2.6}}, "shares_within_0.3_eV_of_the_valence_band_top_percent": {"H 1s": 72, "Ba 5d": 22, "Br 4p": 1, "the rest": 4}, "shares_within_0.3_eV_of_the_conduction_band_bottom_percent": {"Ba 5d": 84, "H 1s": 2, "Br 4p": 1, "the rest": 12}, "shares_of_the_highest_filled_state_percent": {"H 1s": 75, "Ba 5d": 20, "Br 4p": 1, "the rest": 4}, "shares_of_the_lowest_empty_state_percent": {"Ba 5d": 94, "the rest": 6}}, "ground_state": {"method": "r²SCAN", "program": "our DFT code", "energy_above_hull_meV_per_atom": 23, "magnetic_order": "none"}, "notes_on_the_results": {"notes": ["The highest energy at which Ba 5p holds most of the states is −11.55 eV, and the next band begins 7.95 eV above that."]}, "run_times": {"this_property": ["Our DFT code, r²SCAN single point with density of states, 2 runs (18 atoms, 108 k-points, 980-point k-mesh for the density of states): 32 to 44 s each on 16 vCPUs (Intel Xeon).", "Of these, the runs added for the analysis of the shells (methods run: r²SCAN) used 8.5 vCPU-minutes.", "Of these, the runs added for the analysis of the band edges (methods run: r²SCAN) used 12 vCPU-minutes.", "A calculation may also rest on runs that weren't added for it."]}}